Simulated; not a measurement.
{"formula": "V3WMo3", "space_group": "P2_1/m", "property": "Bader charges", "method": {"name": "r²SCAN, with Bader's analysis of the density", "program": "our DFT code", "known_error": "In our tests on over 100 crystals, our DFT code's and VASP's mean charges of an element differed by 0.01 e in the median, and by about 0.3 e at most, in perchlorates, where our DFT code's match a calculation with all the electrons."}, "notes": ["Sites are numbered by element in the order of the structure's list, and are given only where an element's atoms differ by 0.05 e or more.", "A Bader charge is not an oxidation state: in a salt it's usually smaller, and in an alloy it also counts how the atoms share the space.", "Our own script averages the atoms' charges, and gives any maximum of the density on a bond between two like atoms of a non-metal or metalloid to those atoms.", "Electrons between the atoms, as in an electride, count as an atom's unless the density has a maximum there.", "The values leave out spin–orbit coupling."], "structure": {"cell": {"a": 6.714, "b": 4.355, "c": 7.526, "beta": 111.92}, "sites": [["V", "2e", 0.0722, 0.25, 0.1079], ["V", "2e", 0.3551, 0.25, 0.5338], ["V", "2e", 0.9269, 0.25, 0.3926], ["W", "2e", 0.7897, 0.25, 0.6775], ["Mo", "2e", 0.2101, 0.25, 0.8177], ["Mo", "2e", 0.4997, 0.25, 0.2543], ["Mo", "2e", 0.6468, 0.25, 0.9643]], "relaxed_in": "r²SCAN", "starting_structure": "a calculated one from the Alexandria database"}, "values": {"mean_charges_e": {"V": 0.63, "W": -0.89, "Mo": -0.33}, "charges_of_unlike_sites_e": {"V1": 0.64, "V2": 0.65, "V3": 0.58, "Mo1": -0.44, "Mo2": -0.34, "Mo3": -0.21}, "mean_basin_volumes_Å3": {"V": 11.0, "W": 19.4, "Mo": 16.5}}, "ground_state": {"method": "r²SCAN", "program": "our DFT code", "energy_above_hull_meV_per_atom": 19, "magnetic_order": "none"}, "run_times": {"this_property": ["Our DFT code, r²SCAN single point with Bader charges (14 atoms, 420 k-points): 27 s on 16 vCPUs (AMD EPYC)."]}}